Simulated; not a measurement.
{"step": "SiH2I2* → SiH2I* + I*", "covered_by": "CH2CHCH2*, 7 in the cell, or 6.3 a nm²", "face": "CoSi₂(111)", "about": "Part of a network of reactions for the thermal atomic layer deposition of CoSi2 on itself. The slab was cut from the crystal at rev-vdW-DF2's lattice (a = 5.349 Å), and is 10.7 Å thick, with its lowest 50% of atoms held and Si outermost. In rev-vdW-DF2 it had the lowest surface energy of 18 endings of 9 low-index faces that aren't polar, each in its smallest cell, at chemical potentials midway between those of the film's equilibria with its two neighbouring solids. In rev-vdW-DF2's tests of this slab with Cl, CO and an adatom, a finer k-mesh than the energies' moved an energy of adsorption by up to 0.02 eV (1.6%), a wider cell (where the site was the same) by 0.01 eV (1.2%), and more held layers by 0.09 eV (7.5%), where the percentages are of those energies' mean size.", "method": "Plane-wave PAW DFT in our DFT code. rev-vdW-DF2 made the structures and vibrations, from starts that learned potentials proposed, and r²SCAN+rVV10, optB88-vdW and RPBE are single points on those structures. optB88-vdW is close kin to rev-vdW-DF2, so their agreement shows little. RPBE has no dispersion, so it binds large fragments too weakly, to the slab and to each other. A star marks what is adsorbed. Energies are electronic, with no zero-point energy unless they say so. PET-MAD ran with D3 dispersion. The slab is Co36Si72, with its lowest 54 atoms held, in a cell of 1.12 nm² by 30 Å, with a dipole correction. Its k-mesh is 2×2 shifted for structures and 3×3 shifted for energies, which are extrapolated from a Gaussian smearing of 0.2 eV. Each energy had a search for lower electronic states. rev-vdW-DF2's also tested for a magnet, and the other methods have spin only where it found one. In a bond or a structure the slab's atoms are marked (s) and the layer's (l), and z is from the slab's highest atom under the layer alone. Atoms count as bonded within 1.22 times the sum of their covalent radii plus 0.1 Å, and hollows of different stacking aren't told apart. Wavenumbers are with the slab held still, so by the reduced mass the stretch of a bond to one of its atoms is too low, by up to about half where that atom is much the lighter. The layer is held still too, so the stretch of a heavy atom's bond to one of its light atoms can be several times too low. The layer's copies are spectators, and whatever the equation names is added to them. Every structure has that same count, which stay whole on the slab but are arranged anew, and its energy is taken against the layer alone, as its own search arranged it, which needn't be the lowest way. What is added can squeeze the spectators into the rest of a small cell, which can cost more than on a wide face at this coverage. Only a metal atom that is added, bare or in a complex, may bond to spectators, and not if one of its ligands is their like. Any other bond to one counts as another species, and so as another step. Whether such a layer would form, or last at a process's temperature, isn't tested here. Each reactant and product is at its lowest found, in a cell of its own with the whole layer. But SiH2I2* was sought by landing the free molecule, so a lower form may lie behind a barrier. A path may pass through such a form, and the values still count from the given one.", "the_layer_alone_in_rev-vdW-DF2": {"copies_by_their_bonds": {"C to 1 Si": 5, "C to 1 Co; C to 1 Si (×2)": 2}, "it_rebuilds_the_face": "It moves atoms of the slab by up to about 0.9 Å."}, "search": "The learned potential PET-MAD began 36 scans and 80 guesses with the bonds half made, tried tops in 192 further arrangements of the spectators, and refined the lowest. DFT tried 1 of its lowest paths, and a lower one may exist. Moves between sites, of the spectators too, are taken to be faster than the step.", "known_errors": ["Against 15 barriers of small molecules on Ru, Rh, Ir and NiAl, derived from measurements (three are those of functionals that match molecular beams, one of them RPBE), the mean absolute error was 0.41 eV (46% of the mean size) in rev-vdW-DF2, 0.50 (55%) in r²SCAN+rVV10, 0.35 (39%) in optB88-vdW and 0.16 (18%) in RPBE. On average rev-vdW-DF2 put the 7 from the gas 0.56 eV (77%) too low, the 5 splittings on the surface 0.29 eV (31%) too low and the 3 recombinations 0.28 eV (22%) too high. In rev-vdW-DF2, 29 differences between them of over 0.2 eV (0.87 on average) were 58% off, and 86% had the right sign. So rev-vdW-DF2 missed our pass mark (0.2 eV and 25%, with differences under 50% off and 85% right in sign). RPBE met it. Trends between faces are barely tested. No measured case had a halogen, a precursor or a large ligand, or was on Mo or a silicide.", "That check is of clean faces. Among spectators only two values were checked, water's binding among O on Ru and CO's barrier to burning among O on Rh (with 0.44 of a layer, against the measured 0.5), and the mean absolute error was 0.18 eV (20% of the mean size) in rev-vdW-DF2, 0.33 (37%) in r²SCAN+rVV10, 0.18 (21%) in optB88-vdW and 0.27 (30%) in RPBE. These are too few for a pass.", "A lower arrangement may exist. A fragment that is no step's reactant has seldom had such a start.", "Of 161 random states and tops on covered faces, a search twice as long from another seed found one lower by over 0.1 eV for 29 (18%), by 1.12 eV at most, and only a higher one for 25. It found one for 1 of the 2 that had none.", "In 14 random cases with no spin in the narrower cells, VASP's r²SCAN+rVV10 gave the saddles' heights over their two ends within 0.008 eV of this program's on average (1.0% of their mean size), and 0.04 eV at worst."], "outcome": "On the lowest proposed path DFT found no saddle, and its products relaxed straight back to the reactants. The path may rise further, so the barrier is a lower bound for it. The top is no stationary point: DFT relaxed it with its reacting coordinates held where PET-MAD's path was highest, and with springs on any other bond within the adsorbate that was about to part.", "top_above_the_reactants_eV": {"covered": {"rev-vdW-DF2": 2.19, "r²SCAN+rVV10": 2.28, "optB88-vdW": 2.16, "RPBE": 2.26, "range": "0.12 eV, 5% of their mean size (0.12 eV without RPBE)"}, "clean": {"rev-vdW-DF2": 0.34, "r²SCAN+rVV10": 0.24, "optB88-vdW": 0.46, "RPBE": 0.57}}, "top_above_the_free_molecule_eV": {"covered": {"rev-vdW-DF2": 1.71, "r²SCAN+rVV10": 1.78, "optB88-vdW": 1.49, "RPBE": 2.61, "range": "1.12 eV, 59% of their mean size (0.29 eV without RPBE)", "signs": "agree"}, "clean": {"rev-vdW-DF2": -0.19, "r²SCAN+rVV10": -0.29, "optB88-vdW": -0.17, "RPBE": 0.8}}, "top_above_the_products_eV": {"covered": {"rev-vdW-DF2": 0.69, "r²SCAN+rVV10": 0.65, "optB88-vdW": 0.64, "RPBE": -0.26, "range": "0.95 eV, 170% of their mean size (0.05 eV without RPBE)"}, "clean": {"rev-vdW-DF2": 1.67, "r²SCAN+rVV10": 1.81, "optB88-vdW": 1.61, "RPBE": 1.6}}, "reaction_energy_eV": {"covered": {"rev-vdW-DF2": 1.49, "r²SCAN+rVV10": 1.63, "optB88-vdW": 1.52, "RPBE": 2.52, "range": "1.03 eV, 58% of their mean size (0.14 eV without RPBE)", "signs": "agree"}, "clean": {"rev-vdW-DF2": -1.33, "r²SCAN+rVV10": -1.57, "optB88-vdW": -1.15, "RPBE": -1.03}}, "rates": {"about": "By transition-state theory, at kT/h over the highest in free energy of the top and the two sides, with no tunnelling, diffusion or count of equivalent paths. Where two fragments meet, a constant is per site, and is to be multiplied by both coverages. The adsorbate's atoms vibrate harmonically on a rigid slab, with imaginary modes and those under 50 cm⁻¹ raised to that, which understates the entropy of what is loosely bound. They leave out the layer's own vibrations and the entropy of its arrangements.", "°C": [200, 300, 400], "forward": {"rev-vdW-DF2_zero_point_change_to_the_top_eV": -0.07, "rev-vdW-DF2_prefactor_over_the_top_at_300_°C_per_s": "4.6e+13", "log10_rate_constant_per_s": {"rev-vdW-DF2": [-8.9, -4.9, -2.1], "r²SCAN+rVV10": [-9.9, -5.7, -2.8], "optB88-vdW": [-8.7, -4.7, -1.9], "RPBE": [-14.9, -10.1, -6.8], "range": [6.2, 5.4, 4.9], "range_without_RPBE": [1.2, 1.0, 0.9]}}, "backward": {"rev-vdW-DF2_zero_point_change_to_the_top_eV": -0.06, "rev-vdW-DF2_prefactor_over_the_top_at_300_°C_per_s": "6.4e+14", "log10_rate_constant_per_s": {"rev-vdW-DF2": [7.9, 9.2, 10.2], "r²SCAN+rVV10": [8.5, 9.7, 10.5], "optB88-vdW": [8.5, 9.7, 10.5], "RPBE": [13.0, 13.1, 13.1], "range": [5.1, 3.9, 2.9], "range_without_RPBE": [0.6, 0.5, 0.3]}}, "from_the_gas": {"about": "Of an ideal gas that is trapped at every collision, and then either leaves or takes this step, on 15 sites a nm². It assumes a free way to where the path begins, which may be a ready hole in the layer, so the real chance may be orders of magnitude lower.", "collisions_per_site_and_s_at_10_Pa": [4800.0, 4400.0, 4000.0], "log10_chance_per_collision_if_the_way_in_is_free": {"rev-vdW-DF2": [-21.5, -18.1, -15.8], "r²SCAN+rVV10": [-22.3, -18.8, -16.3], "optB88-vdW": [-19.2, -16.3, -14.2], "RPBE": [-36.2, -30.6, -26.6], "range": [17.0, 14.3, 12.4], "range_without_RPBE": [3.1, 2.5, 2.1]}}}, "in_rev-vdW-DF2": {"apart": {"SiH2I2*": "it lies clear of the slab", "I*": "I to 1 Si", "SiH2I*": "Si to 1 Co and 1 Si; H to 1 Si"}, "along_the_path": {"before": {"eV_against_the_top_on_the_structures_mesh": -2.05, "parting_I1–Si2_Å": 2.46, "bonded": "it lies clear of the slab"}, "top": {"eV_against_the_top_on_the_structures_mesh": 0.0, "parting_I1–Si2_Å": 4.36, "bonded": "it lies clear of the slab"}}, "at_the_top": {"bonds_to_the_slab_Å": "none, and the nearest contact is 4.81 Å", "own_bonds_Å": {"Si2–H3": 1.49, "Si2–H4": 1.5, "Si2–I5": 2.46}, "bader_charge_e": -0.48, "bader_charges_e": {"I1": -0.52, "Si2": 1.75, "H3": -0.62, "H4": -0.61, "I5": -0.48}, "work_function_eV": {"the_layer_alone": 4.17, "with_it": 5.38}, "moment_of_the_cell_μB": 0.9, "wavenumbers_cm-1": "72i 18 22 26 28 35 51 57 136 340 563 593 858 2091 2159", "to_the_nearest_spectators_Å": ["I1–H(l) 2.78", "I1–H(l) 2.83", "Si2–H(l) 3.08"], "structure_Å": "I1 0.00 0.00 4.53; Si2 -2.54 -3.33 5.72; H3 -1.30 -2.80 6.35; H4 -2.60 -4.83 5.81; I5 -4.49 -2.43 6.91; H(l) -0.02 -0.46 1.79; H(l) -1.35 0.75 2.16; H(l) 0.28 -4.22 4.83"}}, "notes": ["Where a top lies below the reactants or the products, the barrier is only the rise to the higher of those.", "In RPBE the reactant lies above the free molecule at this structure, so barriers and rates from that state mean little there."], "notes_on_the_results": {"doubts": ["SiH2I2*, with the layer, moves an atom of the slab by about 0.93 Å, so it doesn't simply lie on the face as that was cut.", "I*, with the layer, moves an atom of the slab by about 0.95 Å, so it doesn't simply lie on the face as that was cut.", "SiH2I*, with the layer, moves an atom of the slab by about 0.84 Å, so it doesn't simply lie on the face as that was cut.", "The top, with the layer, moves an atom of the slab by about 0.89 Å, so it doesn't simply lie on the face as that was cut."]}, "run_times": ["a search for a fragment's layers with the learned potential PET-MAD (196 atoms): 9,457 s on 16 vCPUs (AMD EPYC).", "anneals by molecular dynamics, and relaxations with a learned potential, and not DFT (164 atoms): 122 s on one shared H100.", "relaxations with a learned potential, and not DFT (164 atoms): 2 s on one shared H100.", "rev-vdW-DF2 relaxation of a slab in our DFT code, 5 runs (164 atoms): 101 to 236 s each on 16 vCPUs (AMD EPYC).", "rev-vdW-DF2 single point on a slab in our DFT code, with a search for lower electronic states, 3 runs (164 to 169 atoms): 62 to 916 s each on 16 vCPUs (AMD EPYC, Intel Xeon).", "a search for a fragment's poses with the learned potential PET-MAD (113 atoms): 597 s on 16 vCPUs (AMD EPYC).", "a search for a step's saddles with the learned potential PET-MAD, 2 runs (113 to 169 atoms): 3,750 to 12,735 s each on 16 vCPUs (AMD EPYC).", "a search for a fragment's poses among spectators with the learned potential PET-MAD (169 atoms): 2,736 s on 16 vCPUs (Intel Xeon).", "rev-vdW-DF2 search for a saddle and its ends in our DFT code, with the learned potential PET-MAD choosing the steps, 2 runs (169 atoms): 4,304 to 5,628 s each on 16 vCPUs (Intel Xeon).", "r²SCAN+rVV10 single point on a slab in our DFT code, with a search for lower electronic states (164 atoms): 289 s on 16 vCPUs (AMD EPYC).", "optB88-vdW single point on a slab in our DFT code, with a search for lower electronic states (164 atoms): 96 s on 16 vCPUs (AMD EPYC).", "RPBE single point on a slab in our DFT code, with a search for lower electronic states (164 atoms): 72 s on 16 vCPUs (AMD EPYC).", "r²SCAN+rVV10 single point on a slab in our DFT code, with a search for lower electronic states, 2 runs (169 atoms): 384 to 460 s each on 32 vCPUs (Intel Xeon).", "optB88-vdW single point on a slab in our DFT code, with a search for lower electronic states, 2 runs (169 atoms): 221 to 337 s each on 32 vCPUs (Intel Xeon).", "RPBE single point on a slab in our DFT code, with a search for lower electronic states, 2 runs (169 atoms): 163 to 337 s each on 32 vCPUs (AMD EPYC, Intel Xeon).", "rev-vdW-DF2 force constants of an adsorbate by finite differences in our DFT code, 2 runs (169 atoms): 1,262 to 2,145 s each on 16 vCPUs (Intel Xeon).", "rev-vdW-DF2 single point on a slab in our DFT code, with a search for lower electronic states (169 atoms): 389 s on 32 vCPUs (Intel Xeon)."]}